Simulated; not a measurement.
{"formula": "NiSn3(PO4)4", "space_group": "Pm", "property": "Bader charges", "method": {"name": "r²SCAN+U (U = 2.4 eV on Ni), with Bader's analysis of the density", "program": "our DFT code", "known_error": "In our tests on over 100 crystals, our DFT code's and VASP's mean charges of an element differed by 0.01 e in the median, and by about 0.3 e at most, in perchlorates, where our DFT code's match a calculation with all the electrons."}, "notes": ["Sites are numbered by element in the order of the structure's list, and are given only where an element's atoms differ by 0.05 e or more.", "A Bader charge is not an oxidation state: in a salt it's usually smaller, and in an alloy it also counts how the atoms share the space.", "Our own script averages the atoms' charges, and gives any maximum of the density on a bond between two like atoms of a non-metal or metalloid to those atoms.", "The values leave out spin–orbit coupling.", "The remaining notes are on the crystal's structure and ground state.", "In our tests on oxides of divalent Mn or Ni, the gap in r²SCAN with a U was mostly too narrow, by up to 1.8 eV.", "r²SCAN+U can choose the wrong magnetic order, or give one to a crystal that really has none."], "structure": {"cell": {"a": 4.98, "b": 6.018, "c": 10.054, "beta": 90.4}, "sites": [["Ni", "1a", 0.0382, 0, -0.0023], ["Sn", "1a", 0.3761, 0, 0.5099], ["Sn", "1b", 0.5359, 0.5, 0.9456], ["Sn", "1b", 0.8743, 0.5, 0.4421], ["P", "1a", 0.5703, 0, 0.8184], ["P", "1a", 0.7839, 0, 0.314], ["P", "1b", 0.1046, 0.5, 0.1227], ["P", "1b", 0.3569, 0.5, 0.6535], ["O", "1a", 0.0597, 0, 0.3842], ["O", "1a", 0.2719, 0, 0.8379], ["O", "1a", 0.6378, 0, 0.6681], ["O", "1a", 0.8114, 0, 0.1665], ["O", "1b", 0.1645, 0.5, 0.268], ["O", "1b", 0.2603, 0.5, 0.7985], ["O", "1b", 0.6568, 0.5, 0.6505], ["O", "1b", 0.7986, 0.5, 0.0972], ["O", "2c", 0.2442, 0.3001, 0.0495], ["O", "2c", 0.2277, 0.2958, 0.5803], ["O", "2c", 0.6082, 0.1933, 0.3749], ["O", "2c", 0.717, 0.2008, 0.8887]], "relaxed_in": "r²SCAN+U (U = 2.4 eV on Ni)", "starting_structure": "a calculated one from the Materials Project"}, "values": {"mean_charges_e": {"Ni": 1.47, "Sn": 2.33, "P": 3.86, "O": -1.49}, "charges_of_unlike_sites_e": {"Sn1": 2.7, "Sn2": 2.67, "Sn3": 1.6, "O1": -1.53, "O2": -1.51, "O3": -1.48, "O4": -1.52, "O5": -1.53, "O6": -1.46, "O7": -1.54, "O8": -1.48, "O9": -1.48, "O10": -1.49, "O11": -1.48, "O12": -1.47}, "mean_basin_volumes_Å3": {"Ni": 10.0, "Sn": 12.8, "P": 2.8, "O": 15.1}}, "ground_state": {"method": "r²SCAN+U", "program": "our DFT code", "energy_above_hull_meV_per_atom": 113, "magnetic_order": "antiferromagnetic"}, "run_times": {"this_property": ["Our DFT code, r²SCAN+U single point with Bader charges (48 atoms, 64 k-points, spin-polarised): 2.1 min on 16 vCPUs (AMD EPYC)."]}}